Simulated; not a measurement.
{"title": "Diffusion of Na through orthorhombic MoN, by Mo vacancies", "series": ["Guests in orthorhombic MoN, on the Mo site", "Na in conducting nitrides, on a metal's site"], "method": "Plane-wave PAW DFT in our DFT code, in a neutral periodic cell of the ideal crystal, of fixed size, at 0 K, with no zero-point energy or spin–orbit coupling. The learned potential PET-OMat-S 1.0 proposed starting structures, and gives none of the values. r²SCAN relaxed them with quicker settings: a 2×2×2 k-mesh, a smearing of 0.2 eV, coarser grids, larger cores for a host's late metals, and plane waves that fade out around 390 eV. r²SCAN's energies are single points at those structures, on a 7×7×6 mesh (interpolated from a coarser one) with that cutoff at 510 eV and a search for lower electronic and magnetic states, and are extrapolated from a smearing of 0.1 eV to none. PBEsol, RPBE and optB86b-vdW gave single points on the coarse mesh, with spin only where r²SCAN has moments and with those structures stretched to each one's own lattice, and take r²SCAN's correction for the mesh.", "search": "The potential found 22 forms and tried 103 paths between them. r²SCAN then made 20 relaxations, screened the saddles that could matter by single points, and made 20 climbing-image elastic bands, from bent starts. No saddle's vibrations were calculated. The search allows one vacancy, within 4.8 Å of the guest, and at most one host atom on a wrong site, so it leaves out clusters of vacancies. This is diffusion through the perfect lattice, while in a real film grain boundaries are often much faster.", "definitions": "The migration barrier is the highest saddle of the lowest path found on which the guest can travel without end, over the defect's lowest form. The pair has to travel as a whole, so the vacancy must also get round the guest, or leave it and come back. A binding energy is positive where the two attract. The activation energies are the highest saddle over the lone guest on its site, with and without the cost of making the vacancy, and hold at low temperature while few guests are paired. But where a vacancy costs less than the binding energy, most guests on these sites are paired in equilibrium, so the one with equilibrium vacancies counts from the pair, and equals the migration barrier. Clusters aren't allowed for. A guest that prefers another sort of site has to pay that difference too. A removed host atom goes to a reservoir at either of two limits. Each is where the host meets that pure element (body-centred cubic Mo; N₂ gas) or, if that comes first, where the other element's vacancies cost nothing. Each method has its own limits, which are named as in r²SCAN. These are outer bounds, which ignore antisites, the host's other compounds and any that the guest would form. A relaxation volume is by how much the defect would swell the crystal at a fixed shape (which the bulk modulus also assumes), and directions are on the conventional cell's three axes.", "known_errors": "Against measurements, the main method's activation energies with equilibrium vacancies, taken at a pure element's chemical potential or midway between the two and not at these records' narrower limits, were 51% off on average (2.25 eV, and at worst 101% too high, for Mo in MoSi₂) for 10 cases in TiC, ZrC, NbC, NiAl, MoSi₂, TiSi₂, CoSi₂ and TiN, and 9 were too high. That misses our mark for the values. The other functionals erred alike. The cell's size and the search's limits explain a part. The rest, which wasn't tested, is probably that real samples are off stoichiometry, and diffuse by clusters of defects or along boundaries. So diffusion in a real film may be many decades faster. The barrier wasn't checked apart from the other terms. In tests, a final mesh 1.6 times as dense moved 9 barriers by 0.01 eV on average (0.4% of their size, and 0.03 eV at most), and 21 vacancies' formation energies by 0.03 eV on average (1.4% of their size, and 0.13 eV at most). Cells of twice the size moved 14 barriers by 0.09 eV on average (3.0% of their size, and 0.39 eV at most), and 12 vacancies' formation energies by 0.07 eV on average (2.3% of their size, and 0.29 eV at most). VASP in our DFT code's place moved 7 barriers by 0.01 eV on average (0.3% of their size, and 0.02 eV at most), and 4 vacancies' formation energies by 0.01 eV on average (0.3% of their size, and 0.02 eV at most). The search can miss a lower path or form. Of 53 routes that a test searched again, twice as hard and with other potentials, 4 ended with a saddle or a resting form over 0.1 eV lower, and 2 with one that much higher, by up to 23% of the barrier. Binding energies are less sure in proportion. The denser mesh moved 7 of them by 0.03 eV on average (9% of their size, and 0.06 eV at most), and the larger cells moved 10 by 0.04 eV (10%, and 0.14 eV at most).", "doubts": ["Some of these results are doubtful; see the notes after them."], "host": {"name": "orthorhombic MoN", "structure": "MnP type, a distortion of the NiAs stacking, as a model of the hexagonal δ phase, which is unstable at 0 K in r²SCAN", "space_group": "Pnma (62)", "r²SCAN lattice constants, Å": [5.619, 2.854, 5.016], "r²SCAN bulk modulus, GPa": 355, "supercell": "96 sites, at least 10.24 Å from their images", "formation energy, eV per atom": {"r²SCAN": -0.51, "PBEsol": -0.61, "RPBE": -0.22, "optB86b-vdW": -0.59}, "r²SCAN mean Bader charges, e": {"Mo": 1.48, "N": -1.48}, "r²SCAN chemical potentials, in eV from the pure elements'": {"Mo-rich": {"Mo": 0.0, "N": -1.03}, "N-rich": {"Mo": -1.03, "N": 0.0}}}, "values": {"migration barrier, eV": {"r²SCAN": 2.77, "PBEsol": 2.94, "RPBE": 2.68, "optB86b-vdW": 2.83}, "vacancy's formation energy, eV": {"against pure Mo": {"r²SCAN": 1.04, "PBEsol": 1.07, "RPBE": 0.53, "optB86b-vdW": 1.07}, "Mo-rich": {"r²SCAN": 1.04, "PBEsol": 1.07, "RPBE": 0.53, "optB86b-vdW": 1.07}, "N-rich": {"r²SCAN": 0.01, "PBEsol": 0.0, "RPBE": 0.09, "optB86b-vdW": 0.0}}, "activation energy with equilibrium vacancies, eV": {"Mo-rich": {"r²SCAN": 3.58, "PBEsol": 3.92, "RPBE": 2.96, "optB86b-vdW": 3.79}, "N-rich": {"r²SCAN": 2.77, "PBEsol": 2.94, "RPBE": 2.68, "optB86b-vdW": 2.83}}, "binding energy of the lowest pair, eV": {"r²SCAN": 0.22, "PBEsol": 0.09, "RPBE": 0.25, "optB86b-vdW": 0.11}, "activation energy at a fixed concentration of vacancies, eV": {"r²SCAN": 2.54, "PBEsol": 2.85, "RPBE": 2.43, "optB86b-vdW": 2.72}, "r²SCAN binding energy of a pair 4.01 Å apart, partly with the quicker settings, eV": -0.13, "the path's highest hop that moves the guest": {"in which": "the guest moves 2.5 Å", "its top over the lowest pair, eV": {"r²SCAN": 1.45, "PBEsol": 1.27, "RPBE": 1.26, "optB86b-vdW": 1.29}}, "directions": "That barrier is for travel along [0 1 0] or any equivalent. A vacancy that goes further than 4.8 Å from the guest wasn't tried, and might open more directions at that barrier.", "migration barrier within the (1 0 0) plane or any equivalent (an upper bound), eV": {"r²SCAN": 2.83, "PBEsol": 3.27, "RPBE": 2.84, "optB86b-vdW": 3.09}, "migration barrier in all three dimensions (an upper bound), eV": {"r²SCAN": 3.3, "PBEsol": 3.64, "RPBE": 3.28, "optB86b-vdW": 3.48}, "agreement": "r²SCAN, PBEsol, RPBE and optB86b-vdW put the migration barrier from 2.68 to 2.94 eV, a spread of 9% of r²SCAN's value."}, "rates": {"about": "Each is log₁₀ of a rate in s⁻¹, as ν exp(−E/kT) with that functional's energy. ν is 4.4 THz, the frequency in a sine-shaped well of the limiting hop's r²SCAN height, length and mass. That leaves out the entropy and the number of equivalent hops, which can add two or more decades, and an error of 0.1 eV is 0.75 decades at 400 °C.", "one pair's passages over the highest saddle": {"100 °C": {"r²SCAN": -24.7, "PBEsol": -27.1, "RPBE": -23.5, "optB86b-vdW": -25.6}, "400 °C": {"r²SCAN": -8.1, "PBEsol": -9.4, "RPBE": -7.4, "optB86b-vdW": -8.6}, "800 °C": {"r²SCAN": -0.3, "PBEsol": -1.2, "RPBE": 0.1, "optB86b-vdW": -0.7}}}, "the lowest form, in r²SCAN": {"form": "The guest is on a site of Mo, 0.17 Å from its centre. Empty site: Mo (2.5 Å from the guest).", "guest's nearest atoms' distances, Å": {"N": [2.21, 2.22, 2.25, 2.25, 2.35, 2.4], "Mo": [2.78, 2.79, 2.81, 2.85]}, "guest's Bader charge, e": 0.82, "guest's Bader volume, Å³": 6.2, "guest's moment, μB": 0.0, "relaxation volume, Å³": -3.1, "atoms around the guest (x y z from it, Å)": "N -1.59 -1.42 0.58; N 1.39 -1.35 -1.09; N 1.65 0.25 1.51; N -1.47 1.58 0.67; N 1.37 1.58 -1.07; N -1.36 0.14 -1.97; Mo -2.75 0.16 -0.37; Mo 2.76 0.14 -0.36; Mo 0.05 1.68 2.24; Mo 0.01 -2.85 -0.12; Mo 0.02 3.02 -0.08; Mo 0.04 -1.34 -2.84; Mo 0.04 1.61 -2.87; N 1.47 -2.68 1.41; N -1.30 0.17 3.12"}, "the highest saddle, in r²SCAN": {"on a hop in which": "an atom of Mo moves 2.78 Å", "that atom's nearest atoms' distances, Å": {"N": [1.94, 1.98, 2.16, 2.19], "Mo": [2.4]}, "guest's nearest atoms' distances, Å": {"N": [2.19, 2.24, 2.24, 2.28, 2.28, 2.31], "Mo": [2.75, 2.78, 2.78]}, "guest's Bader charge, e": 0.81, "guest's Bader volume, Å³": 6.0, "guest's moment, μB": 0.01, "relaxation volume, Å³": 0.6, "atoms around the guest (x y z from it, Å)": "N 1.41 1.42 -0.91; N -1.43 -1.50 0.86; N -1.35 -0.07 -1.79; N 1.44 -1.54 -0.85; N 1.55 -0.07 1.67; N -1.75 1.30 0.75; Mo -0.26 2.36 1.39; Mo -2.76 -0.16 -0.18; Mo 2.78 -0.02 -0.18; Mo 0.08 -1.56 2.41; Mo 0.05 -2.95 0.12; Mo 0.07 1.45 -2.65; Mo 0.07 -1.52 -2.64"}, "path": {"about": "Energies here are r²SCAN's with the quicker settings, over form A, which is the lowest with the final ones. These hops can be repeated without end, and each round advances the guest by 1.43 Å along [0 1 0] on average.", "forms": {"A": {"energy, eV": 0.0, "form": "The guest is on a site of Mo, 0.17 Å from its centre. Empty site: Mo (2.5 Å from the guest)."}, "B": {"energy, eV": 0.37, "form": "The guest is on a site of Mo, 0.22 Å from its centre. Empty site: Mo (2.7 Å from the guest)."}}, "hops": [{"from": "A", "to": "A", "in which": "the guest moves 2.39 Å", "top, eV": null, "note": "Its top wasn't converged in DFT, but was judged to lie below the highest."}, {"from": "A", "to": "B", "in which": "an atom of Mo moves 2.78 Å", "top, eV": 2.96}, {"from": "B", "to": "B", "in which": "the guest moves 2.5 Å", "top, eV": 1.41}, {"from": "B", "to": "A", "in which": "an atom of Mo moves 2.78 Å", "top, eV": 2.96}]}, "notes_on_the_results": {"doubts": ["With the quicker settings the perfect supercell distorts by itself, and gains 0.07 eV. Its defects may distort it differently, so their energies are uncertain by about that much.", "The final run for the highest saddle fell 0.21 eV into another electronic or magnetic state, and the atoms weren't relaxed again.", "The final run for another saddle fell 0.08 eV into another electronic or magnetic state, and the atoms weren't relaxed again."]}, "run_times": ["r²SCAN relaxation of the perfect supercell, in our DFT code (96 atoms): 48 s on 16 vCPUs (AMD EPYC).", "r²SCAN single points at the full cutoff, on the fine mesh with a search for lower electronic states, and on the coarse mesh, in our DFT code, 2 runs (95 to 96 atoms): 509 to 607 s each on 16 vCPUs (AMD EPYC).", "single points in PBEsol, RPBE, optB86b-vdW, in our DFT code, 2 runs (95 to 96 atoms): 63 to 98 s each on 8 vCPUs (AMD EPYC).", "relaxations of a reference crystal or molecule in each functional, in our DFT code, 8 runs (1 to 8 atoms): 6 to 66 s each on 8 vCPUs (AMD EPYC).", "a search for forms and paths with the learned potential PET-OMat-S 1.0, which only proposes structures (95 atoms): 829 s on 8 vCPUs (Intel Xeon).", "a stretch of the search for the lowest path, which is many r²SCAN relaxations and elastic bands, in our DFT code (95 atoms): 333 s on one H100.", "r²SCAN single points at the full cutoff, on the fine mesh with a search for lower electronic states, and on the coarse mesh, in our DFT code, 9 runs (95 to 96 atoms): 31 to 45 s each on one H100.", "single points in PBEsol, RPBE, optB86b-vdW, in our DFT code, 2 runs (95 to 96 atoms): 14 to 115 s each on one H100.", "a search for single sites' forms with the learned potential PET-OMat-S 1.0, which only proposes structures, 2 runs (95 to 96 atoms): 35 to 493 s each on 4 vCPUs (AMD EPYC, Intel Xeon).", "r²SCAN relaxations of one site, in our DFT code, 2 runs (95 to 96 atoms): 68 to 119 s each on 8 vCPUs (AMD EPYC, AMD EPYC 9755)."]}